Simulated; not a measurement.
{"formula": "PbAl2Sb2O7", "space_group": "R32", "property": "orbital make-up of the electronic states", "method": {"name": "r²SCAN, with Löwdin's projections of the states", "program": "our DFT code", "known_error": "In our tests on 61 crystals, our DFT code and VASP agreed within 0.05 eV on a centre and 1 point on a share nine times in ten, but another choice of orbitals often changes a share by 10 to 60% of itself, and typically moves a centre by 0.1 eV, or by 0.3 for an early metal's d and 0.7 for a metal's p."}, "notes": ["Our DFT code projects the states on free atoms' orbitals, made orthogonal by Löwdin's method, and our own script averages over energy, so counts and shares are approximate.", "A shell's centre is the mean energy of the middle 80% of its filled states, over all its element's atoms, and its marks are the means around their 10% and 90% points. Its count includes its share of the bonds, so a formally empty shell has one too.", "What a shell has below the lowest energy that is counted, as in the 2s bands of N, O and F, is left out, so its count can be short.", "Energies are from the valence-band top, and states are counted down to −12 eV, or −17 for Pb 6s and Sb 5s. A shell may have gaps between its marks, so its centre is a mean and needn't be a level. Weight in a distant band can pull a mark far out, and the centre too.", "The shares of the highest filled and the lowest empty state are means over any states that are degenerate with them. Those within 0.3 eV can differ, since a flatter band nearby can outweigh that state.", "The rest of the states lies in shells that aren't named, such as most elements' outer s, or in no orbital, as between the atoms.", "These states are calculated without spin–orbit coupling, which would split Pb 6p and Sb 5p.", "The remaining notes are on the crystal's structure and ground state.", "The gap in r²SCAN is typically 20 to 30% too narrow, by our tests.", "With spin–orbit coupling a gap in r²SCAN is usually too narrow, so it needn't be nearer the real one than the gap without."], "structure": {"cell": {"a": 5.39, "c": 23.319}, "sites": [["Pb", "3a", 0, 0, 0], ["Al", "6c", 0, 0, 0.4262], ["Sb", "6c", 0, 0, 0.2213], ["O", "3b", 0, 0, 0.5], ["O", "18f", -0.0004, 0.6092, 0.0674]], "relaxed_in": "r²SCAN", "starting_structure": "a calculated one, made by putting other elements into a structure from the Materials Project or the Crystallography Open Database and relaxing it with the learned potential PET-OMat"}, "values": {"filled_shells": {"Pb 6s": {"electrons_per_atom": 1.9, "centre_eV": -5.75, "lower_mark_eV": -7.5, "upper_mark_eV": -1.2}, "Pb 6p": {"electrons_per_atom": 0.8, "centre_eV": -3.38, "lower_mark_eV": -4.9, "upper_mark_eV": -1.5}, "Al 3p": {"electrons_per_atom": 0.7, "centre_eV": -3.97, "lower_mark_eV": -6.7, "upper_mark_eV": -2.0}, "Sb 5s": {"electrons_per_atom": 1.4, "centre_eV": -6.18, "lower_mark_eV": -8.5, "upper_mark_eV": -0.7}, "Sb 5p": {"electrons_per_atom": 1.6, "centre_eV": -3.48, "lower_mark_eV": -5.1, "upper_mark_eV": -0.7}, "O 2p": {"electrons_per_atom": 5.1, "centre_eV": -2.99, "lower_mark_eV": -5.8, "upper_mark_eV": -1.1}}, "shares_within_0.3_eV_of_the_valence_band_top_percent": {"O 2p": 52, "Sb 5p": 18, "Sb 5s": 17, "Pb 6s": 9, "Al 3p": 1, "Pb 6p": 1, "the rest": 2}, "shares_within_0.3_eV_of_the_conduction_band_bottom_percent": {"Sb 5p": 53, "O 2p": 16, "Pb 6p": 11, "Al 3p": 3, "the rest": 16}, "shares_of_the_highest_filled_state_percent": {"O 2p": 52, "Sb 5p": 18, "Sb 5s": 17, "Pb 6s": 10, "Al 3p": 1, "the rest": 2}, "shares_of_the_lowest_empty_state_percent": {"Sb 5p": 55, "O 2p": 15, "Pb 6p": 10, "Al 3p": 3, "the rest": 17}}, "ground_state": {"method": "r²SCAN", "program": "our DFT code", "energy_above_hull_meV_per_atom": 48, "magnetic_order": "none"}, "run_times": {"this_property": ["Our DFT code, r²SCAN single point with density of states (12 atoms, 6×6×6 k-mesh, 12×12×12 k-mesh for the density of states): 30 s on 16 vCPUs (Intel Xeon)."]}}